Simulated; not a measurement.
{"formula": "Sb2Se", "space_group": "P-3m1", "property": "surface energy and work function", "of": {"face": "(0 0 0 1)", "terminations": ["Sb, with Sb at 1.57 Å and Sb at 4.08 Å beneath it as cut", "Se, with Sb at 1.48 Å beneath it as cut"]}, "method": {"name": "r²SCAN+rVV10 on a slab", "program": "dft", "known_error": "In our r²SCAN tests, work functions were 0.2 eV too low on average and up to 0.7 (37 faces of 16 crystals), and five elements' mean surface energies within 21% of measurement; compounds' are untested."}, "notes": ["The surface stress is rough: in our test on one face of a metal, it went from 0.8 to 1.9 N/m with the mesh and the thickness.", "Layers, chains or molecules can stay where the learned potential left them, with forces under the limit, so the outer atoms' moves are unsure.", "The cut breaks no bond between nearest neighbours.", "The slab's two sides differ, so its energy and stress are their means, and any pair of numbers is in the order of the terminations.", "The slab is bare and stoichiometric. A learned potential (PET-OMat) chose its cut and starting positions, from which r²SCAN+rVV10 relaxed it, with its middle held. A reconstruction may have been missed, and no other thickness was tried.", "The values leave out spin–orbit coupling."], "caution": "The crystal's structure or ground state is in some doubt; see the notes after the results.", "values": {"mean_surface_energy_J_per_m2": 0.21, "cleavage_energy_meV_per_A2": 25.7, "work_function_eV": [4.19, 4.81], "mean_tensile_surface_stress_averaged_over_directions_N_per_m": 0.6, "outer_atoms_move_out_from_slab_middle_A": [{"Sb": -0.02}, {"Se": -0.01}]}, "structure": {"cell": {"a": 4.173, "c": 17.314}, "sites": [["Sb", "2c", 0, 0, 0.3368], ["Sb", "2d", "1/3", "2/3", 0.1031], ["Sb", "2d", "1/3", "2/3", 0.4276], ["Se", "1a", 0, 0, 0], ["Se", "2d", "1/3", "2/3", 0.8112]], "relaxed_in": "r²SCAN+rVV10", "starting_structure": "a calculated one, made by putting other elements into a structure from the Materials Project or the Crystallography Open Database and relaxing it with the learned potential PET-OMat", "slab": {"atoms": 9, "thickness_A": 17.3, "surface_cell": {"a": 4.17, "b": 4.17, "gamma": 120.0}}}, "ground_state": {"method": "r²SCAN+rVV10", "program": "dft", "energy_above_hull_meV_per_atom": 20, "magnetic_order": "none"}, "notes_on_the_results": {"notes": ["The slab has a gap of 0.19 eV, at whose middle the Fermi level is taken.", "Another cut of this face gives 0.24 J/m².", "The remaining notes are on the crystal's structure and ground state.", "The ground state's bands, in r²SCAN+rVV10, touch or overlap only slightly, and that functional can close a real gap."]}, "run_times": {"this_property": ["The learned potential PET-OMat, first guess at the structure, which DFT may not use (9 atoms): 14 s on 4 vCPUs (AMD EPYC).", "The learned potential PET-OMat, screening and relaxations of candidate slabs (at most 112 atoms, 14 faces): 6.0 min on 16 vCPUs (AMD EPYC).", "r²SCAN+rVV10 relaxation in a fixed cell, 2 runs (9 atoms, 81 k-points, cell with vacuum): 13 s (6 steps) and 15 s (4 steps) on 4 vCPUs (AMD EPYC 9R45).", "r²SCAN+rVV10 single point, 3 runs (9 atoms): from 13 s (169 k-points, cell with vacuum) to 20 s (676 k-points) on 4 vCPUs (Intel Xeon 6975P-C), summing to 48 s.", "r²SCAN+rVV10 single point with band energies (9 atoms, 169 k-points, bands at 16 k-points, cell with vacuum): 10 s on 16 vCPUs (AMD EPYC).", "r²SCAN+rVV10 single point with band energies (9 atoms, 169 k-points, bands at 16 k-points, cell with vacuum): 10 s on 16 vCPUs (Intel Xeon).", "Together these used 1.8 vCPU-hours.", "These runs were for 2 cuts of its faces together."]}}